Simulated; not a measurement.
{"material": "amorphous SiO₂/largely crystalline HfO₂ with an oxide layer of 75% Zr and 25% B", "family": "dipole layers between amorphous silica and largely crystalline hafnia", "design": {"dopant": "B", "codopant": "Zr", "share": 75}, "added_cations_1e14_per_cm2": {"B": 1.81, "Zr": 5.44}, "method": "Learned potentials made this structure. NEP89 quenched the two films, and PET-MAD relaxed them, and then, with every mass set to 25 u, melted the middle of the stack at 5000 K, held it at 3200 K for 4.5 ps, cooled it to 1400 K in 9 ps and then to 100 K, and relaxed it. r²SCAN at 500 eV (PAW, Γ point, dipole correction) then relaxed it for up to 12 steps, towards 0.12 eV/Å. Atoms tagged 0 stayed where the potentials put them, and those tagged 2 moved as one body. The undoped stacks' and crystalline oxides' values were calculated beforehand in the DFT code, with the same PAW files. A threshold shift is the vacuum step of a blank, which is the same stack with a layer of HfO₂, less this stack's.", "check_against_measurements": "This method missed its check: for six elements, differences between mean shifts were 0.32 V off, where 0.25 was allowed and predicting no change gives 0.44. That supports a large change's direction, and not its size. The other quantities are unchecked. No measured shift was compared for B. No measured shift was compared for Zr.", "limits": "There is no silicon channel, gate metal or fixed charge, and the layer was put at the interface by hand. The potentials have no explicit long-range electrostatics. PET-MAD's energies favour large dipoles more than r²SCAN's do, so it probably exaggerates differences between layers. The slab's free faces can set its gap. The melt's height is fixed by an assumed volume for each oxide, which the added thickness mostly repeats.", "note": "This is one small glass. Its step scatters from glass to glass by 0.6 to 1.2 V, depending on the layer, so only the mean of many is a prediction. A state's shares are as the DFT code divides it among the atoms, and another division would give other shares.", "zero_of_the_shifts": "The blank only adds HfO₂ to HfO₂, which should shift nothing, yet its vacuum step lies 0.26 ± 0.05 V from that of the stack with no layer, for an unknown cause. So the zero of these shifts is unsure by about that much, and those from the blank were mostly more negative than the measured ones. This layer's mean shift is negative from the blank and positive from the stack with no layer, so the calculation doesn't show which way it moves a threshold.", "threshold_shift_of_all_cells_V": {"mean": -0.106, "standard_error": 0.074, "cells": 128, "mean_from_the_stack_with_no_layer": 0.158}, "r2SCAN": {"vacuum_step_hafnia_less_silica_eV": -0.695, "slab_gap_eV": 4.082, "highest_filled_state_shares": {"O": 0.94, "Si": 0.0, "Hf": 0.05, "Zr": 0.0, "B": 0.01}, "lowest_empty_state_shares": {"O": 0.35, "Si": 0.04, "Hf": 0.0, "Zr": 0.6, "B": 0.01}, "threshold_shift_V": -0.7, "largest_force_left_eV_per_angstrom": 0.094, "dopants": {"B": {"effective_coordination_number": 2.95, "oxygen_bond_angstrom": 1.372, "share_of_its_oxygens_on_Si": 0.0, "share_of_its_oxygens_on_Hf": 0.5}, "Zr": {"effective_coordination_number": 4.5, "oxygen_bond_angstrom": 2.024, "share_of_its_oxygens_on_Si": 0.64, "share_of_its_oxygens_on_Hf": 0.24}}, "Si_O_Si_bridges": 40, "oxygens_on_one_Si": 16, "O_O_bonds": 0}, "structure_from_the_learned_potentials": {"cell_angstrom": [10.5, 10.5, 29.0], "elements": "O O Si O Si O O O O O Si Si O O O O O O O Si O O Si O O O O O Si O O O O Si O Si O Si O O Si O O O Si O O O Si O Si Si Si Si Si O O O O O O O O O Si Si Si Si O Si O Si O O O Hf O O O O O O O Hf Hf O O O O O Hf Hf O O O O O O Hf Hf O O Hf O Hf O O Hf Hf O Hf Hf O O Hf O Hf O O Hf O O O O O O Hf O Hf O O Hf O O O Hf O Hf Hf O O Hf Hf O Zr O O B O O O Zr O B O Zr O Zr O O Zr Zr O O O O O", "tags": "11101100100001111100010011001010101110101001101101000000001100000111111121221212111222211121221111211111122112211222122221212222112211121122211211111111111111111111111", "positions_angstrom": [[4.235, 8.149, 16.596], [10.337, 4.276, 9.52], [1.251, 0.671, 9.186], [2.556, 7.418, 8.646], [6.198, 2.479, 15.302], [0.85, 3.339, 11.777], [2.048, 0.667, 7.819], [3.734, 3.728, 5.885], [1.317, 9.642, 9.739], [0.396, 8.59, 7.601], [4.088, 7.032, 8.295], [5.14, 9.681, 6.766], [4.251, 5.845, 7.208], [2.944, 9.098, 14.372], [3.468, 2.302, 12.407], [1.345, 1.052, 12.908], [7.086, 9.72, 12.546], [0.519, 7.259, 10.097], [7.866, 5.01, 7.496], [4.957, 4.532, 6.57], [5.914, 10.472, 7.968], [8.143, 0.019, 9.386], [1.022, 4.642, 8.459], [4.654, 8.32, 7.505], [6.098, 2.343, 11.862], [6.202, 9.014, 10.102], [7.579, 8.41, 7.797], [7.849, 2.363, 8.235], [1.939, 2.096, 11.863], [9.134, 9.117, 5.724], [1.653, 8.312, 12.387], [1.551, 3.405, 7.547], [7.102, 4.382, 9.804], [1.189, 8.236, 8.949], [8.486, 8.025, 14.252], [8.4, 8.837, 12.808], [2.649, 6.309, 11.573], [7.139, 3.821, 8.315], [4.477, 4.51, 11.249], [9.204, 5.132, 5.353], [1.119, 7.014, 11.581], [6.347, 9.361, 5.691], [3.873, 10.435, 6.093], [2.364, 4.918, 9.411], [5.8, 9.372, 11.634], [7.524, 7.031, 5.61], [4.776, 0.106, 11.903], [10.298, 1.176, 8.684], [2.306, 0.413, 6.235], [1.954, 1.573, 10.314], [7.704, 5.474, 5.948], [7.001, 9.549, 8.791], [0.225, 5.644, 5.741], [2.143, 3.384, 6.005], [7.676, 8.526, 6.171], [5.615, 3.677, 7.786], [6.231, 4.824, 5.541], [2.024, 1.841, 5.502], [4.592, 6.464, 9.703], [9.089, 2.232, 10.632], [0.423, 7.21, 5.285], [0.58, 5.734, 7.334], [1.295, 9.807, 5.569], [1.266, 4.502, 5.176], [0.193, 8.676, 6.009], [3.504, 5.461, 10.433], [9.941, 3.586, 10.973], [8.812, 1.475, 9.224], [5.043, 8.062, 12.2], [5.773, 5.402, 14.72], [7.808, 2.835, 15.21], [4.912, 1.555, 12.648], [9.124, 6.842, 21.989], [0.346, 0.197, 20.18], [7.374, 9.595, 23.763], [5.627, 8.306, 23.383], [3.891, 8.157, 19.777], [2.128, 4.322, 21.799], [3.799, 0.26, 20.091], [3.878, 1.912, 23.822], [9.176, 5.72, 15.128], [1.98, 0.342, 18.2], [5.392, 3.88, 15.058], [9.13, 3.064, 23.387], [0.376, 0.478, 22.289], [5.632, 4.314, 21.803], [0.38, 1.912, 23.816], [4.403, 6.194, 14.371], [6.556, 8.827, 16.09], [0.456, 3.014, 19.488], [9.125, 8.307, 23.382], [9.085, 9.196, 19.688], [3.871, 9.596, 23.757], [7.375, 7.155, 23.81], [5.867, 2.378, 19.289], [9.571, 5.192, 17.805], [3.848, 5.442, 20.195], [9.121, 7.933, 17.866], [7.376, 5.723, 22.283], [5.796, 9.064, 19.792], [7.415, 0.227, 20.172], [8.818, 4.393, 11.868], [3.884, 6.797, 18.254], [2.076, 8.238, 17.919], [2.114, 9.421, 19.71], [3.873, 7.157, 23.809], [3.876, 4.352, 23.755], [2.086, 4.303, 19.671], [7.255, 1.226, 18.361], [0.372, 9.598, 23.754], [3.874, 5.726, 22.283], [0.408, 6.868, 18.174], [0.385, 8.186, 19.781], [7.38, 1.91, 23.824], [3.877, 0.478, 22.295], [0.378, 4.353, 23.751], [4.168, 1.298, 18.278], [5.63, 9.565, 21.805], [2.127, 6.845, 21.985], [5.63, 3.061, 23.39], [2.129, 1.593, 22.001], [9.049, 0.155, 18.176], [5.626, 6.839, 21.993], [2.133, 5.655, 18.188], [2.124, 9.568, 21.799], [9.128, 4.318, 21.8], [2.129, 3.064, 23.385], [5.629, 1.589, 22.008], [2.599, 9.574, 16.367], [3.705, 0.642, 16.472], [9.127, 1.593, 22.003], [7.378, 0.476, 22.296], [0.306, 5.552, 20.091], [7.364, 5.05, 20.028], [5.707, 10.358, 18.274], [2.125, 8.309, 23.379], [8.586, 2.823, 18.294], [5.513, 4.301, 19.582], [0.375, 5.728, 22.277], [7.381, 4.351, 23.758], [9.12, 9.568, 21.803], [9.203, 4.311, 19.592], [0.202, 1.343, 18.366], [0.376, 7.157, 23.805], [3.545, 7.577, 13.279], [8.363, 7.526, 11.84], [6.719, 5.369, 13.309], [5.58, 8.339, 16.889], [7.493, 8.138, 20.127], [0.527, 6.895, 16.072], [0.223, 6.172, 12.581], [0.948, 9.846, 13.668], [0.803, 9.947, 15.599], [0.076, 5.744, 15.538], [3.365, 3.027, 18.928], [9.374, 3.604, 16.292], [9.701, 9.731, 12.73], [8.05, 7.498, 16.186], [6.689, 6.088, 15.841], [0.576, 4.506, 15.513], [6.415, 4.197, 11.584], [8.798, 6.048, 13.094], [5.066, 5.235, 17.951], [0.063, 2.125, 16.576], [5.482, 1.5, 14.175], [6.016, 1.912, 16.805], [5.905, 7.745, 18.104]]}, "structure_after_r2SCAN": {"cell_angstrom": [10.5, 10.5, 29.0], "elements": "O O Si O Si O O O O O Si Si O O O O O O O Si O O Si O O O O O Si O O O O Si O Si O Si O O Si O O O Si O O O Si O Si Si Si Si Si O O O O O O O O O Si Si Si Si O Si O Si O O O Hf O O O O O O O Hf Hf O O O O O Hf Hf O O O O O O Hf Hf O O Hf O Hf O O Hf Hf O Hf Hf O O Hf O Hf O O Hf O O O O O O Hf O Hf O O Hf O O O Hf O Hf Hf O O Hf Hf O Zr O O B O O O Zr O B O Zr O Zr O O Zr Zr O O O O O", "tags": "11101100100001111100010011001010101110101001101101000000001100000111111121221212111222211121221111211111122112211222122221212222112211121122211211111111111111111111111", "positions_angstrom": [[3.675, 7.849, 16.698], [10.318, 4.277, 9.503], [1.189, 0.654, 9.146], [2.556, 7.418, 8.646], [6.033, 2.22, 15.104], [0.785, 3.372, 11.798], [2.048, 0.667, 7.819], [3.734, 3.728, 5.885], [1.292, 9.642, 9.736], [0.396, 8.59, 7.601], [4.088, 7.032, 8.295], [5.14, 9.681, 6.766], [4.251, 5.845, 7.208], [2.694, 8.989, 14.483], [3.352, 2.239, 12.312], [1.176, 1.035, 12.875], [6.894, 9.667, 12.538], [0.494, 7.247, 10.074], [7.866, 5.01, 7.496], [4.957, 4.532, 6.57], [5.914, 10.472, 7.968], [8.112, 0.016, 9.423], [1.022, 4.642, 8.459], [4.654, 8.32, 7.505], [5.976, 2.217, 11.702], [6.169, 8.946, 10.059], [7.579, 8.41, 7.797], [7.849, 2.363, 8.235], [1.804, 2.076, 11.844], [9.134, 9.117, 5.724], [1.57, 8.283, 12.38], [1.551, 3.405, 7.547], [7.085, 4.368, 9.805], [1.189, 8.236, 8.949], [8.098, 7.859, 14.282], [8.155, 8.724, 12.872], [2.562, 6.261, 11.596], [7.139, 3.821, 8.315], [4.414, 4.47, 11.236], [9.204, 5.132, 5.353], [1.036, 6.984, 11.579], [6.347, 9.361, 5.691], [3.873, 10.435, 6.093], [2.344, 4.921, 9.406], [5.658, 9.29, 11.562], [7.524, 7.031, 5.61], [4.603, 0.022, 11.677], [10.244, 1.108, 8.571], [2.306, 0.413, 6.235], [1.788, 1.603, 10.283], [7.704, 5.474, 5.948], [7.001, 9.549, 8.791], [0.225, 5.644, 5.741], [2.143, 3.384, 6.005], [7.676, 8.526, 6.171], [5.615, 3.677, 7.786], [6.231, 4.824, 5.541], [2.024, 1.841, 5.502], [4.553, 6.459, 9.72], [9.135, 2.183, 10.599], [0.423, 7.21, 5.285], [0.58, 5.734, 7.334], [1.295, 9.807, 5.569], [1.266, 4.502, 5.176], [0.193, 8.676, 6.009], [3.46, 5.462, 10.451], [9.902, 3.58, 10.946], [8.803, 1.45, 9.197], [4.87, 8.022, 12.189], [5.573, 5.148, 14.678], [7.6, 2.687, 14.973], [4.768, 1.438, 12.463], [8.402, 6.57, 22.116], [-0.369, -0.054, 20.299], [6.652, 9.323, 23.889], [4.905, 8.034, 23.509], [3.177, 7.942, 19.924], [1.407, 4.05, 21.926], [3.093, 0.003, 20.271], [3.156, 1.64, 23.948], [8.812, 5.433, 15.016], [1.318, 0.078, 18.339], [5.158, 3.607, 14.917], [8.409, 2.791, 23.514], [-0.346, 0.206, 22.415], [4.91, 4.042, 21.929], [-0.342, 1.64, 23.943], [4.261, 6.043, 14.321], [6.082, 8.343, 16.301], [-0.194, 2.765, 19.627], [8.403, 8.035, 23.508], [8.373, 8.936, 19.826], [3.15, 9.324, 23.884], [6.654, 6.882, 23.936], [5.198, 2.142, 19.093], [8.892, 4.924, 17.89], [3.144, 5.241, 20.31], [8.452, 7.644, 18.065], [6.654, 5.451, 22.409], [5.126, 8.823, 19.925], [6.721, -0.047, 20.254], [8.736, 4.329, 11.824], [3.185, 6.561, 18.412], [1.429, 7.984, 18.018], [1.411, 9.148, 19.837], [3.151, 6.884, 23.935], [3.154, 4.08, 23.881], [1.379, 4.069, 19.827], [6.611, 0.9, 18.305], [-0.35, 9.325, 23.88], [3.153, 5.453, 22.409], [-0.256, 6.618, 18.378], [-0.28, 7.931, 19.945], [6.658, 1.638, 23.95], [3.155, 0.206, 22.421], [-0.344, 4.081, 23.877], [3.439, 1.038, 18.552], [4.908, 9.293, 21.931], [1.405, 6.573, 22.111], [4.909, 2.788, 23.516], [1.407, 1.32, 22.127], [8.404, -0.167, 18.246], [4.904, 6.566, 22.119], [1.439, 5.396, 18.324], [1.402, 9.296, 21.926], [8.406, 4.045, 21.926], [1.407, 2.792, 23.512], [4.907, 1.317, 22.134], [2.129, 9.368, 16.492], [3.127, 0.503, 16.676], [8.405, 1.321, 22.13], [6.656, 0.203, 22.422], [-0.424, 5.297, 20.205], [6.645, 4.701, 20.109], [4.989, 10.115, 18.373], [1.403, 8.036, 23.505], [8.044, 2.465, 18.405], [4.761, 4.016, 19.66], [-0.347, 5.455, 22.404], [6.659, 4.079, 23.884], [8.398, 9.296, 21.929], [8.49, 4.026, 19.668], [-0.509, 1.091, 18.516], [-0.345, 6.885, 23.931], [3.421, 7.532, 13.354], [8.147, 7.458, 11.842], [6.567, 5.21, 13.301], [5.031, 7.949, 17.059], [6.798, 7.875, 20.299], [-0.296, 6.78, 16.26], [0.079, 6.176, 12.556], [0.797, 9.801, 13.645], [0.449, 9.762, 15.548], [-0.434, 5.564, 15.673], [2.756, 2.804, 19.256], [8.947, 3.363, 16.346], [9.514, 9.545, 12.843], [7.731, 7.178, 16.216], [6.416, 5.705, 15.925], [0.181, 4.393, 15.831], [6.334, 4.083, 11.553], [8.636, 5.962, 13.038], [4.347, 4.974, 18.054], [-0.422, 1.874, 16.71], [5.314, 1.262, 13.976], [5.974, 1.472, 16.519], [5.193, 7.447, 18.336]]}, "run_times": ["melt and quench of 2 cells with the learned potential PET-MAD, 64 runs (167 atoms): 2,121 to 6,222 s each on 4 vCPUs (AMD EPYC, Intel Xeon).", "r²SCAN relaxation, 128 runs (167 atoms): 126 to 1,137 s each on 16 vCPUs (AMD EPYC, Intel Xeon).", "HSE06 single point, 4 runs (167 atoms): 639 to 1,405 s each on 16 vCPUs (AMD EPYC, Intel Xeon)."]}